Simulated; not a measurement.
{"formula": "Sr5Al2Bi", "space_group": "I4/mcm", "property": "a calculation that gave no result", "of": {"calculation": "magnetocrystalline anisotropy", "settings": {"functional": "r2SCAN", "self-consistent": false}}, "method": {"name": "magnetocrystalline anisotropy, for the crystal as relaxed in r²SCAN", "program": "dft"}, "caution": "The crystal's structure or ground state is in some doubt; see the notes after the results.", "structure": {"cell": {"a": 8.696, "c": 15.819}, "sites": [["Sr", "4c", 0, 0, 0], ["Sr", "16l", 0.1752, 0.6752, 0.1411], ["Al", "8h", 0.3924, 0.8924, 0], ["Bi", "4a", 0, 0, 0.25]], "relaxed_in": "r²SCAN", "starting_structure": "a calculated one from the Alexandria database"}, "ground_state": {"method": "r²SCAN", "program": "dft", "energy_above_hull_meV_per_atom": 26, "magnetic_order": "ferromagnetic", "kind_of_order_is_decided_in_this_method": false}, "notes_on_the_results": {"notes": ["The anisotropy is not settled, since the spins' response to spin–orbit coupling could not be solved.", "The remaining notes are on the crystal's structure and ground state.", "The magnetic order is undecided, since the lowest states are too close to rank with confidence. DFT often gives a metal weak moments that the real one lacks, so this one's may not be real."]}, "run_times": {"this_calculation": ["r²SCAN single point with force-theorem magnetic anisotropy, stopped by an error (16 atoms, 75 k-points, spin-polarised): 97 s on 16 vCPUs (AMD EPYC)."]}}